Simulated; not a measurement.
{"formula": "BaYb2CuO5", "space_group": "Pnma", "property": "a calculation that gave no result", "of": "the electronic and static permittivities, Born charges and optical vibrations at Γ", "method": {"name": "the dielectric response, starting from the crystal as relaxed in r²SCAN", "program": "our DFT code", "in_general": "Perturbation theory gives the electronic permittivity and, except in most magnets, the Born charges. Where it can't take the ground state's functional, another stands in. Harmonic vibrations give the ions' part. Against measurements, r²SCAN's electronic permittivity was typically 5% off (HSE06's 2%), at worst 31% high or 66% low, and the top frequency 3%. Across 120 crystals, r²SCAN's static permittivity was typically 4% off below 20, and 21% above. Our DFT code gives the electrons' response and force constants. A repeat uses VASP. Our own scripts take slopes where runs give only forces or Berry phases, impose symmetry and sum rules, find the modes, and apply Gonze and Lee's formulas."}, "notes": ["Its times may leave out other runs that it had begun."], "structure": {"cell": {"a": 12.027, "b": 5.596, "c": 7.081}, "sites": [["Ba", "4c", 0.0959, 0.25, 0.0689], ["Yb", "4c", 0.213, 0.25, 0.6152], ["Yb", "4c", 0.4264, 0.25, 0.8961], ["Cu", "4c", 0.3391, 0.25, 0.2819], ["O", "4c", 0.399, 0.25, 0.5837], ["O", "8d", 0.0682, 0.5052, 0.663], ["O", "8d", 0.2284, 0.0035, 0.3575]], "relaxed_in": "r²SCAN", "starting_structure": "a measured one from the Crystallography Open Database"}, "notes_on_the_results": {"notes": ["The electrons did not reach self-consistency."]}, "run_times": {"this_calculation": ["Our DFT code, r²SCAN finite-difference Γ-point phonons with their ground state, with its SCF unconverged (36 atoms, 80 k-points, spin-polarised): 11 min on 16 vCPUs (AMD EPYC).", "Our DFT code, r²SCAN single point with Berry-phase polarisation, with its SCF unconverged, 10 runs (36 atoms, 126 k-points, spin-polarised): 10 to 40 min each on 16 vCPUs, summing to 4.2 h.", "Our DFT code, r²SCAN single point with Berry-phase polarisation (36 atoms, 126 k-points, spin-polarised): 13 min on 16 vCPUs (AMD EPYC).", "Together these used 74 vCPU-hours."]}}